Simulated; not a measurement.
{"formula": "PtBr", "space_group": "R-3m", "property": "relaxed structure and formation energy", "method": {"name": "r²SCAN+rVV10", "program": "our DFT code", "known_error": "On layered crystals in our tests, it missed measured formation enthalpies by 0.08 eV per atom and volumes by 1.9% on average. Its competing phases and elements may have used any of our builds. Put on one zero, their energies agreed within 0.13 meV per atom in nine of ten, but about one magnetic run in fifty ended in another state."}, "notes": ["A learned potential took the relaxation's first steps, and DFT finished it. No distortion of lower symmetry was looked for, except any that an order of spins or orbitals brings, so the crystal may be unstable against one.", "The values with spin–orbit coupling rest on a further run, with no atom moved. All the others leave it out. In our tests on six compounds, our DFT code and VASP differed by 0.01 eV per atom on average in the coupling's effect on the formation energy.", "The hull is built from a list of measured and predicted phases of these elements, in the same method. Most of those were relaxed by a learned potential and then loosely by DFT, which in a few left the potential's cell as it was.", "In our tests the cohesive energies of 22 transition metals missed by 0.4 eV per atom on average, and a compound carries its elements' errors in proportion.", "The formation energy is relative to fcc Pt and solid Br₂.", "Our list of phases has no other structure of this formula, so none was compared."], "caution": "Some of these results are doubtful; see the notes after them.", "values": {"formation_energy_eV_per_atom": -0.238, "energy_above_hull_meV_per_atom": 0, "cohesive_energy_eV_per_atom": 4.04, "band_gap_eV": 0.79, "gap_is_direct": false, "least_direct_gap_eV": 1.07, "density_g_per_cm3": 10.37, "volume_Å3_per_atom": 22.01, "magnetic_order": "none", "formation_energy_with_spin_orbit_eV_per_atom": -0.207, "band_gap_with_spin_orbit_eV": 0.79, "least_direct_gap_with_spin_orbit_eV": 0.97, "dimensions_of_bonding": 2, "is_polar": false, "nearest_neighbours_Å": {"Pt–Br": 2.58, "Pt–Pt": 2.58}, "neighbours": {"Pt": "3 Pt at 2.58 Å and 3 Br at 2.58 Å", "Br": "3 Pt at 2.58 Å"}, "lowest_mixture_of_other_formulas": [{"formula": "PtBr3", "space_group": "R-3", "share_of_atoms": 0.667, "formation_energy_eV_per_atom": -0.322, "structure_is_from": "the Materials Project"}, {"formula": "Pt", "share_of_atoms": 0.333}], "energy_above_that_mixture_meV_per_atom": -23}, "structure": {"cell": {"a": 3.694, "c": 22.352}, "sites": [["Pt", "6c", 0, 0, 0.1342], ["Br", "6c", 0, 0, 0.4025]], "relaxed_in": "r²SCAN+rVV10", "before_relaxation": {"source": "a calculated one from the Alexandria database", "space_group": "R-3m", "cell": {"a": 3.763, "c": 23.89}, "sites": [["Pt", "6c", 0, 0, 0.1361], ["Br", "6c", 0, 0, 0.4097]]}}, "notes_on_the_results": {"notes": ["Through its 3 Br, Pt shares corners with 6 Pt (Pt–Br–Pt 91°).", "The strongest bonds, judged by their lengths, form layers, and the shortest contact between those is Br–Br at 3.75 Å.", "No moments survive from a start with parallel spins.", "The band gap is indirect, from the zone-boundary point k = (0, 0, 1.5) to a point near k = (0.21, 0.21, 1.5). The least direct gap lies at the zone-boundary point k = (0, 0, 1.5). Here k is in the reciprocal axes of the conventional cell.", "In our tests on compounds of Rh, Ir, Pd, Pt or Au with oxygen or a halogen, so narrow a gap in r²SCAN+rVV10 was typically 45 to 65% narrower than HSE06's, which may itself be too wide."]}, "run_times": {"relaxation_and_ground_state": ["The learned potential PET-MAD, first guess at the structure, which DFT may not use (4 atoms): 12 s on 4 vCPUs (Intel Xeon).", "Our DFT code, r²SCAN+rVV10 single point, 2 runs (4 atoms): 4 s (196 k-points) and 5 s (100 k-points, spin-polarised) on 4 vCPUs (AMD EPYC).", "Our DFT code, r²SCAN+rVV10 relaxation, 2 runs (4 atoms): 8 s (100 k-points, 7 steps) and 14 s (400 k-points, 6 steps) on 4 vCPUs (AMD EPYC).", "Our DFT code, r²SCAN+rVV10 single point with band energies, 2 runs (4 atoms, 338 k-points): 8 s (bands at 11 k-points) and 10 s (bands at 156 k-points) on 4 vCPUs (AMD EPYC).", "Our DFT code, r²SCAN+rVV10+SOC single point with band energies (4 atoms, 196 k-points, bands at 11 k-points): 8 s on 4 vCPUs (AMD EPYC).", "Together these used 4.6 vCPU-minutes."]}}